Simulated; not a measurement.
{"formula": "K2AgGaF6", "space_group": "Fm-3m", "property": "refractive index and optical absorption", "method": {"name": "r²SCAN by independent particles, moved to HSE06's gap, without excitons, local fields, phonons or spin–orbit coupling", "program": "dft", "known_error": "In our tests on 54 crystals with direct gaps over 1.2 eV, it missed the refractive index measured below the gap by 3% on average, while Abbe numbers were about a quarter too high, and absorption near the edge was often only half the measured."}, "notes": ["The onsets rest on HSE06's gap, which is too narrow in such halides, and leave out excitons, which lower a real edge and so take back part of that error. In our tests on five, that gap lay from 1.5 eV under the measured edge of absorption to 0.3 above it.", "The remaining notes are on the crystal's structure and ground state.", "r²SCAN puts Cu's and Ag's filled d levels too high, so such a compound's gap is typically 1 to 2 eV too narrow, and can close."], "structure": {"cell": {"a": 8.508}, "sites": [["K", "8c", 0.25, 0.25, 0.25], ["Ag", "4a", 0, 0, 0], ["Ga", "4b", 0.5, 0.5, 0.5], ["F", "24e", 0.278, 0, 0]], "relaxed_in": "r²SCAN", "starting_structure": "a calculated one from the Materials Project"}, "values": {"refractive_index_at_long_wavelengths": 1.48, "electronic_permittivity": 2.18, "refractive_index_at_589_nm": 1.49, "abbe_number": 71, "onset_of_direct_absorption_at_1_per_μm_eV": 5.23, "onset_above_band_gap_eV": 0.95, "onset_of_direct_absorption_at_10_per_μm_eV": 7.65, "direct_absorption_at_589_nm_per_μm": 0, "efficiency_of_an_ideal_solar_cell_0.5_μm_thick_by_direct_absorption_percent": 0.0}, "ground_state": {"method": "r²SCAN", "program": "dft", "energy_above_hull_meV_per_atom": 12, "magnetic_order": "none"}, "notes_on_the_results": {"notes": ["Every transition is moved up by 1.44 eV, which makes the least direct gap 4.28 eV, as in HSE06. That is also its band gap, to within 0.02 eV.", "The transition across r²SCAN's least direct gap, at Γ, is forbidden or nearly so: its Kane energy 2|p|²/m is under 0.01 eV. No transition at that point up to 3.0 eV higher has a mean Kane energy of 1 eV.", "Direct absorption that is under 1 per μm, but can still matter in a thick piece, begins at the least direct gap of 4.28 eV.", "Up to 11 eV, the mean ε₂, smoothed by 0.1 eV, has peaks of 1.1 at 8.1 eV, 1.2 at 9.3 eV and 1.1 at 10.1 eV."]}, "run_times": {"this_property": ["HSE06 single point (10 atoms, 4×4×4 k-mesh): 8 s on 16 vCPUs (AMD EPYC).", "r²SCAN single point with independent-particle optics (10 atoms, 5×5×5 k-mesh, 79 bands, k·p interpolation between the k-points): 20 s on 4 vCPUs (AMD EPYC).", "r²SCAN single point with independent-particle optics (10 atoms, 5×5×5 k-mesh, 1 k-point for the optics, 17 empty bands): 6 s on 4 vCPUs (AMD EPYC).", "Together these used 3.9 vCPU-minutes."]}}